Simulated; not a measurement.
{"formula": "ZnIn2Se2S2", "space_group": "P1", "property": "band gap", "method": {"name": "HSE06, without phonons or spin–orbit coupling, but for the values that name the coupling", "program": "dft", "known_error": "In our tests on 150 semiconductors to which it gave 1 to 4 eV, HSE06 missed the measured gap by 0.3 eV on average, and was up to about 1 eV too narrow in ionic ones."}, "values": {"band_gap_eV": 2.18, "gap_type": "direct", "valence_top_at": "Γ", "conduction_bottom_at": "Γ", "least_direct_gap_eV": 2.18, "band_gap_with_spin_orbit_eV": 2.14}, "structure": {"cell": {"a": 5.554, "b": 5.603, "c": 6.878, "alpha": 113.34, "beta": 113.83, "gamma": 89.97}, "sites": [["Zn", "1a", 0, 0, 0], ["In", "1a", 0.5019, 0.4864, 0.0034], ["In", "1a", 0.7421, 0.2404, 0.5018], ["Se", "1a", 0.1322, 0.6447, 0.7328], ["Se", "1a", 0.9236, 0.8591, 0.2698], ["S", "1a", 0.3499, 0.3689, 0.2528], ["S", "1a", 0.6189, 0.0925, 0.7507]], "relaxed_in": "r²SCAN+rVV10", "starting_structure": "a calculated one from the Open Quantum Materials Database"}, "ground_state": {"method": "r²SCAN+rVV10", "program": "dft", "energy_above_hull_meV_per_atom": 18, "band_gap_eV": 1.66, "magnetic_order": "none"}, "notes_on_the_results": {"notes": ["The gap with spin–orbit coupling is HSE06's, less the 0.04 eV that the coupling takes from the gap in r²SCAN on this structure."]}, "run_times": {"this_property": ["HSE06 single point (7 atoms, 4×4×4 k-mesh): 18 s on 16 vCPUs (AMD EPYC).", "r²SCAN single point (7 atoms, 4×4×4 k-mesh): 13 s on 4 vCPUs (AMD EPYC).", "r²SCAN single point (7 atoms, 294 k-points): 16 s on 16 vCPUs (AMD EPYC).", "r²SCAN single point with band energies (7 atoms, 4×4×4 k-mesh, bands at 202 k-points): 14 s on 16 vCPUs (AMD EPYC).", "r²SCAN single point with band energies (7 atoms, 4×4×4 k-mesh, bands at 7 k-points): 12 s on 4 vCPUs (AMD EPYC).", "r²SCAN+SOC single point with band energies (7 atoms, 4×4×4 k-mesh, with a search for the band edges over many further k-points): 33 s on 16 vCPUs (AMD EPYC).", "Together these used 23 vCPU-minutes.", "Of these, the runs added for a study of the band edges with spin–orbit coupling (methods run: r²SCAN, r²SCAN+SOC) used 18 vCPU-minutes.", "A calculation may also rest on runs that weren't added for it."]}}